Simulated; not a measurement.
{"formula": "RbAg2IrCl8", "space_group": "P-1", "property": "relaxed structure and formation energy", "method": {"name": "r²SCAN+rVV10", "program": "Our DFT code, and our DFT code for spin–orbit coupling, in r²SCAN's locally collinear form"}, "notes": ["The values with spin–orbit coupling rest on a further run, with no atom moved and the spins started along c. All the others leave it out. In our tests on six compounds, our DFT code and VASP differed by 0.01 eV per atom on average in the coupling's effect on the formation energy.", "The hull is built from a list of measured and predicted phases of these elements, in the same method. Most of those were relaxed by a learned potential and then loosely by DFT, which in a few left the potential's cell as it was.", "In our tests the cohesive energies of 22 transition metals missed by 0.4 eV per atom on average, and a compound carries its elements' errors in proportion.", "The states at the Fermi level are averaged over about 0.1 eV.", "A label such as Cl1 counts that element's sites, in the structure's order.", "The formation energy is relative to bcc Rb, fcc Ag, fcc Ir and Cl₂ molecules.", "Our list of phases has no other structure of this formula, so none was compared.", "Without a U, r²SCAN+rVV10 can turn an insulating oxide or halide with moments into a metal.", "The magnetic orders were compared without spin–orbit coupling, which is strong on Ir, and can change which is lowest.", "r²SCAN+rVV10 can give a metal moments that are too large, or that the real one lacks, and can choose the wrong order."], "caution": "Some of these results are doubtful; see the notes after them.", "values": {"formation_energy_eV_per_atom": -0.934, "energy_above_hull_meV_per_atom": 45, "cohesive_energy_eV_per_atom": 3.04, "band_gap_eV": 0.0, "states_at_fermi_level_per_eV_per_atom": 0.44, "unenhanced_sommerfeld_coefficient_mJ_per_K2_per_mol_of_atoms": 1.03, "density_g_per_cm3": 4.34, "volume_Å3_per_atom": 24.76, "magnetic_order": "ferromagnetic", "kind_of_order_is_decided_in_this_method": true, "net_moment_μB_per_formula_unit": 1.99, "formation_energy_with_spin_orbit_eV_per_atom": -0.946, "band_gap_with_spin_orbit_eV": 0.0, "states_at_fermi_level_with_spin_orbit_per_eV_per_atom": 0.32, "dimensions_of_bonding": 3, "is_polar": false, "nearest_neighbours_Å": {"Ir–Cl": 2.32, "Ag–Cl": 2.47, "Rb–Cl": 3.24}, "neighbours": {"Rb": "10 Cl at 3.24 to 3.60 Å [2 more Cl at 4.25 Å]", "Ag": "7 Cl at 2.47 to 3.34 Å", "Ir": "6 Cl (2 at 2.32, 2 at 2.33 and 2 at 2.34 Å) [IrCl₆ octahedron]", "Cl1": "1 Ir at 2.34 Å, 2 Ag at 3.01 and 3.34 Å and 2 Rb at 3.48 and 3.60 Å", "Cl2": "1 Ir at 2.33 Å, 1 Ag at 2.74 Å (Ir–Cl–Ag 86°) and 1 Rb at 3.24 Å", "Cl3": "1 Ir at 2.32 Å and 2 Ag at 2.54 and 3.05 Å", "Cl4": "2 Ag at 2.47 and 2.54 Å (93° apart) and 2 Rb at 3.44 and 3.54 Å"}, "shortest_distances_of_other_pairs_Å": {"Ag–Ir": 3.46, "Ag–Ag": 3.64}, "lowest_mixture_of_other_formulas": [{"formula": "Rb2IrCl6", "space_group": "Fm-3m", "share_of_atoms": 0.375, "formation_energy_eV_per_atom": -1.516, "structure_is_by_analogy": true}, {"formula": "Ag3Cl5", "space_group": "C2/m", "share_of_atoms": 0.267, "formation_energy_eV_per_atom": -0.621, "structure_is_by_analogy": true}, {"formula": "Ag2IrCl6", "space_group": "R-3", "share_of_atoms": 0.225, "formation_energy_eV_per_atom": -0.705, "structure_is_by_analogy": true}, {"formula": "AgIrCl6", "space_group": "C2", "share_of_atoms": 0.133, "formation_energy_eV_per_atom": -0.647, "structure_is_by_analogy": true}], "energy_above_that_mixture_meV_per_atom": 45}, "structure": {"cell": {"a": 6.268, "b": 6.226, "c": 7.847, "alpha": 77.23, "beta": 84.95, "gamma": 86.08}, "sites": [["Rb", "1a", 0, 0, 0], ["Ag", "2i", 0.466, 0.5316, 0.2258], ["Ir", "1g", 0, 0.5, 0.5], ["Cl", "2i", 0.0544, 0.5464, 0.7801], ["Cl", "2i", 0.1928, 0.8099, 0.3769], ["Cl", "2i", 0.317, 0.2851, 0.5081], ["Cl", "2i", 0.4869, 0.2168, 0.0652]], "relaxed_in": "r²SCAN+rVV10", "before_relaxation": {"source": "a calculated one from the Alexandria database", "space_group": "P-1", "cell": {"a": 6.273, "b": 6.751, "c": 8.703, "alpha": 72.98, "beta": 83.74, "gamma": 87.71}, "sites": [["Rb", "1a", 0, 0, 0], ["Ag", "2i", 0.4308, 0.4942, 0.2075], ["Ir", "1g", 0, 0.5, 0.5], ["Cl", "2i", 0.1169, 0.5034, 0.7476], ["Cl", "2i", 0.25, 0.7526, 0.3563], ["Cl", "2i", 0.2578, 0.2504, 0.4745], ["Cl", "2i", 0.4948, 0.2224, 0.0581]]}}, "notes_on_the_results": {"notes": ["DFT reaches this structure both by itself and after a learned potential has taken the relaxation's first steps. No distortion of lower symmetry was looked for, except any that an order of spins or orbitals brings, so the crystal may be unstable against one.", "The crystal's relaxation moved far from the starting structure.", "Through its 7 Cl, Ag shares a face with 1 Ir, edges with 2 Ag and 1 Ir, and corners with 2 Ag. Through its 6 Cl, Ir shares faces with 2 Ag, and edges with 2 Ag. That count leaves out Rb.", "Spin–orbit coupling takes its largest spin moment from 0.42 to 0.16 μB.", "The run with the coupling was started afresh, and also from larger moments. The starts ended within 0.1 meV per atom of each other, and the first is given. With the coupling, single spins ended up to 136° from their starting order and axis, so its changes include that. The spins' common axis was held where it started, and another may be lower in energy.", "With spin–orbit coupling, Ir's spin density can point many ways within each atom, and r²SCAN has no unique form for that. The run with it takes the locally collinear form, which follows the spin's direction at each point. The gap and Ir's spin can depend strongly on that choice, and on the code. The projected form, which is our DFT code's default and takes only the spin along one axis, tends to give narrower gaps, and the multicollinear form wider ones. None is known to be the most accurate. We haven't tested this form's energies or densities of states against another code."], "on_the_method": {"known_error": "On compounds with a large volume per atom in our tests, it missed measured formation enthalpies by 0.06 eV per atom and volumes by 1.7% on average. Its competing phases and elements may have used any of our builds. Put on one zero, their energies agreed within 0.13 meV per atom in nine of ten, but about one magnetic run in fifty ended in another state."}}, "run_times": {"relaxation_and_ground_state": ["The learned potential PET-MAD, first guess at the structure, which DFT may not use (12 atoms): 12 s on 4 vCPUs (AMD EPYC).", "Our DFT code, r²SCAN+rVV10 single point, 36 runs: from 7 s (12 atoms, 108 k-points, spin-polarised, light settings) to 2.0 min (24 atoms, 168 k-points, spin-polarised) on 16 vCPUs, summing to 18 min.", "Our DFT code, r²SCAN+rVV10 relaxation, 6 runs (12 atoms, spin-polarised): from 10 s (54 k-points, 2 steps) to 2.6 min (120 k-points, 11 steps) on 16 vCPUs (Intel Xeon), summing to 6.2 min.", "Our DFT code, r²SCAN+rVV10 single point with band energies, 2 runs (12 atoms, 336 k-points, spin-polarised): 42 s (bands at 30 k-points) and 61 s (bands at 427 k-points) on 16 vCPUs (AMD EPYC).", "Our DFT code, r²SCAN+rVV10 single point (12 atoms, 75 k-points, with the density of states on a finer mesh, spin-polarised): 51 s on 16 vCPUs (Intel Xeon).", "Our DFT code, r²SCAN+rVV10+SOC single point, 2 runs (12 atoms, 75 k-points, with the density of states on a finer mesh): 6.2 to 6.6 min each on 16 vCPUs (Intel Xeon).", "Together these used 10 vCPU-hours."]}}